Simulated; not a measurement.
{"formula": "KAgPuCl6", "space_group": "P-31c", "property": "magnetic ground state among collinear orders", "method": {"name": "r²SCAN+U (U = 1 eV on Pu)", "program": "dft", "known_error": "Our tests don't give its error for the magnetic order of a compound of Np or Pu, and it can choose the wrong order, or give one to a crystal that really has none."}, "notes": ["The moments are spins alone, and a site's is that within a sphere whose radius is about 0.4 of its atom's shortest bond.", "The values with spin–orbit coupling rest on a further run, with no atom moved and the spins started along c. All the others leave it out. A small change in an actinide's spin doesn't show that the coupling matters little.", "The moments on plutonium are the spins alone, without the orbital moment, which opposes the spin and is usually as large or larger. The real moments on plutonium, and their order, may be quite different, or they may vanish."], "caution": "Some of these results are doubtful; see the notes after them.", "structure": {"cell": {"a": 6.904, "c": 13.748}, "sites": [["K", "2b", 0, 0, 0], ["Ag", "2c", "1/3", "2/3", 0.25], ["Pu", "2d", "2/3", "1/3", 0.25], ["Cl", "12i", 0.0153, 0.3661, 0.6401]], "relaxed_in": "r²SCAN+U (U = 1 eV on Pu)", "starting_structure": "a calculated one from the Alexandria database"}, "values": {"magnetic_order": "ferromagnetic", "kind_of_order_is_decided_in_this_method": false, "net_moment_μB_per_formula_unit": 4.0, "magnetisation_T": 0.16, "site_moments_μB": {"Pu": 3.89}, "with_spin_orbit": {"sizes_of_spin_moments_μB": {"Pu": 3.7}, "net_spin_moment_μB_per_formula_unit": 3.86}, "without_it_on_the_same_k_points": {"sizes_of_spin_moments_μB": {"Pu": 3.89}, "net_spin_moment_μB_per_formula_unit": 4.0}, "list_of_orders": [{"order": "parallel spins", "energy_meV_per_magnetic_atom": 0}, {"order": "spins opposed in none of the Pu–Pu pairs at 6.86 Å and half at 7.93 Å", "energy_meV_per_magnetic_atom": 0.0}, {"order": "spins opposed in none of the Pu–Pu pairs at 6.86 Å and all at 7.93 Å", "energy_meV_per_magnetic_atom": 0.0}, {"order": "spins opposed in all of the Pu–Pu pairs at 6.86 Å and all at 7.93 Å", "energy_meV_per_magnetic_atom": 0.3}]}, "ground_state": {"method": "r²SCAN+U", "program": "dft", "energy_above_hull_meV_per_atom": 9}, "notes_on_the_results": {"notes": ["By their coarse meshes of k-points, the list's energies can be several meV off.", "The lowest orders that were compared lie within 1 meV per magnetic atom of each other, so in this method the crystal would order only below about 10 K, if at all, unless other pairs of spins couple more strongly.", "The magnetic order is undecided, since the lowest states are too close to rank with confidence. One of them has opposed spins and no net moment, and the values are for another.", "This is the lowest state found from nine collinear starts. The list's distances and energies, per Pu, are from rougher runs with fewer k-points, on the structure relaxed from parallel spins. The list leaves out further states, from +0.3 up.", "An order of the f orbitals strains the crystal by up to 1.3% and shifts atoms by up to 0.05 Å, which is averaged out in the structure that is given.", "The electrons with a U may settle in several states, and this is the lowest that a search found in this cell. The orbitals with a U have less symmetry than the starting structure, and the atoms were free to follow. An order of f orbitals can distort a crystal far more here than it really does. A run that starts from free atoms' orbitals, with high parallel spins, ends instead in another insulating state. That lies 26 meV per atom above the lowest state that a search of the orbitals finds, with both on a starting guess that a learned potential had relaxed and DFT hadn't."]}}